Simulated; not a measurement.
{"formula": "Y2Ti2GeSi", "space_group": "P4mm", "property": "orbital make-up of the electronic states", "method": {"name": "r²SCAN, with Löwdin's projections of the states", "program": "our DFT code", "known_error": "In our tests on 61 crystals, our DFT code and VASP agreed within 0.05 eV on a centre and 1 point on a share nine times in ten, but another choice of orbitals often changes a share by 10 to 60% of itself, and typically moves a centre by 0.1 eV, or by 0.3 for an early metal's d and 0.7 for a metal's p."}, "notes": ["Our DFT code projects the states on free atoms' orbitals, made orthogonal by Löwdin's method, and our own script averages over energy, so counts and shares are approximate.", "A shell's centre is the mean energy of the middle 80% of its filled states, over all its element's atoms, and its marks are the means around their 10% and 90% points. Its count includes its share of the bonds, so a formally empty shell has one too.", "Energies are from the Fermi level, and states are counted down to −17 eV. A shell may have gaps between its marks, so its centre is a mean and needn't be a level. Weight in a distant band can pull a mark far out, and the centre too.", "Densities of states are of both spins, and are converged to about 5%, except beside narrow peaks and in dips. Those at the Fermi level are averaged over about 0.1 eV, so beside a steep edge they take in its tail.", "The rest of the states lies in shells that aren't named, such as most elements' outer s, or in no orbital, as between the atoms. Most metals' empty p shells aren't projected on, so their neighbours' counts and shares take in part of that weight.", "The d shell of Y is wide enough to take in part of the neighbours' states, so its weight in the filled states and at the Fermi level can be too high.", "The remaining notes are on the crystal's structure and ground state.", "r²SCAN can give a metal moments that are too large, or that the real one lacks, and can choose the wrong order."], "structure": {"cell": {"a": 4.032, "c": 7.707}, "sites": [["Y", "1a", 0, 0, 0], ["Y", "1b", 0.5, 0.5, 0.3033], ["Ti", "2c", 0.5, 0, 0.6555], ["Ge", "1a", 0, 0, 0.4133], ["Si", "1b", 0.5, 0.5, 0.8893]], "relaxed_in": "r²SCAN", "starting_structure": "a calculated one from the Open Quantum Materials Database"}, "values": {"filled_shells": {"Y 4d": {"electrons_per_atom": 2.1, "centre_eV": -1.73, "lower_mark_eV": -5.9, "upper_mark_eV": -0.3}, "Ti 3d": {"electrons_per_atom": 2.9, "centre_eV": -1.32, "lower_mark_eV": -3.6, "upper_mark_eV": -0.4}, "Ge 4s": {"electrons_per_atom": 1.4, "centre_eV": -8.56, "lower_mark_eV": -9.2, "upper_mark_eV": -6.9}, "Ge 4p": {"electrons_per_atom": 3.3, "centre_eV": -2.33, "lower_mark_eV": -3.8, "upper_mark_eV": -1.0}, "Si 3p": {"electrons_per_atom": 3.3, "centre_eV": -2.33, "lower_mark_eV": -3.8, "upper_mark_eV": -1.0}}, "states_at_the_fermi_level_per_eV_per_atom": 0.3, "mean_states_per_eV_per_atom_in_ranges_from_the_fermi_level": {"−1.5 to 0 eV": 0.78, "−0.3 to 0 eV": 0.52, "0 to 0.3 eV": 0.38, "0 to 1.5 eV": 0.66}, "shares_at_the_fermi_level_percent": {"Ti 3d": 50, "Y 4d": 38, "Si 3p": 3, "Ge 4p": 3, "the rest": 6}, "states_at_the_fermi_level_per_eV_per_atom_of_its_element": {"Y 4d": 0.34, "Ti 3d": 0.44, "Ge 4s": 0.003, "Ge 4p": 0.054, "Si 3p": 0.059}}, "ground_state": {"method": "r²SCAN", "program": "our DFT code", "energy_above_hull_meV_per_atom": 0, "magnetic_order": "antiferromagnetic"}, "notes_on_the_results": {"notes": ["Within 1.5 eV of the Fermi level the density of states, per eV and atom and averaged over about 0.1 eV, is highest (1.56) at −0.75 eV. It stays above half of that from −0.93 to −0.23 eV. Within 1.5 eV of the Fermi level it is lowest (0.30) at the Fermi level."]}, "run_times": {"this_property": ["Our DFT code, r²SCAN single point with density of states (12 atoms, 243 k-points, 1,280-point k-mesh for the density of states, spin-polarised): 39 s on 16 vCPUs (AMD EPYC)."]}}